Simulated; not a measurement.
{"series": "Permittivity and gap: perovskite BaTiO₃ with 1 Ga for Ti and 1 M for Ti in 8 formula units, in the lowest arrangement found, stress-free", "what_changes": "M", "about": "These values are gathered from the members' own records, and the series may have further members that aren't given here. A pair of members is compared in the methods that have both. The methods disagree on it if two put it in opposite orders, each by more than any stated margin, and it's otherwise too close to tell if one is within that margin. Signs are counted likewise. A percentage is null where the mean size is within the margin. Agreement between methods doesn't show that they're right.", "quantities": [{"quantity": "1000 over the mean static permittivity", "methods_and_checks": ["DFT in VASP at 0 K, in small ordered cells, from structures that the learned potential PET-MAD proposed. Each functional has its own relaxations. A ferroelectric cell's permittivity is that of one frozen domain. So a dopant or strain that makes it more polar can lower it here, and yet raise it at room temperature, by bringing the Curie point nearer. No such permittivity has a check against measurements. Of the checks against measurements that bear on such cells, r²SCAN+rVV10 passed 2 and missed 3, as the members' records say. It missed the check of changes with doping and alloying. A doped cell is one arrangement in one shape of cell, either of which can decide the sign of a change."], "members": [{"member": "Nb", "note": "As the cell repeats, its added Nb and Ga atoms form endless rows of sites under 4 Å apart. By formal charges, its ions' shifts give a polarisation in µC/cm² of 16 in r²SCAN+rVV10, 15.6 in PBEsol and 11.6 in the LDA. Its own record lists a doubt.", "r²SCAN+rVV10": 15.4, "PBEsol": 14.4, "LDA": 11.3}, {"member": "Ta", "note": "As the cell repeats, its added Ta and Ga atoms form endless rows of sites under 4 Å apart. By formal charges, its ions' shifts give a polarisation in µC/cm² of 15.6 in r²SCAN+rVV10, 15.3 in PBEsol and 11.6 in the LDA. Its own record lists a doubt.", "r²SCAN+rVV10": 18.0, "PBEsol": 16.2, "LDA": 11.9}], "agreement": {"margin": 0.4, "all methods": {"on_each_member's_sign": {"agree": 2, "disagree": 0}, "on_each_pair's_order": {"agree": 1, "disagree": 0}}, "PBEsol against r²SCAN+rVV10": {"on_each_member's_sign": {"agree": 2, "disagree": 0}, "on_each_pair's_order": {"agree": 1, "disagree": 0}, "mean_difference": -1.4, "mean_absolute_difference_as_percent_of_the_mean_size": 8.4, "mean_absolute_difference_in_changes_between_members_as_percent_of_their_mean_size": 30.8}, "LDA against r²SCAN+rVV10": {"on_each_member's_sign": {"agree": 2, "disagree": 0}, "on_each_pair's_order": {"agree": 1, "disagree": 0}, "mean_difference": -5.1, "mean_absolute_difference_as_percent_of_the_mean_size": 30.5, "mean_absolute_difference_in_changes_between_members_as_percent_of_their_mean_size": 76.9}}}, {"quantity": "the permittivity between fields of ±1 MV/cm along the most polarisable axis", "methods_and_checks": ["DFT in VASP at 0 K, in small ordered cells, from structures that the learned potential PET-MAD proposed. Each functional has its own relaxations. Of the checks against measurements that bear on such cells, r²SCAN+rVV10 passed none and missed 1, as the members' records say. A doped cell is one arrangement in one shape of cell, either of which can decide the sign of a change."], "members": [{"member": "Nb", "note": "As the cell repeats, its added Nb and Ga atoms form endless rows of sites under 4 Å apart. The field switches it in every functional. Its own record lists a doubt.", "r²SCAN+rVV10": 123.0, "PBEsol": 128.0, "LDA": 171.0}, {"member": "Ta", "note": "As the cell repeats, its added Ta and Ga atoms form endless rows of sites under 4 Å apart. The field switches it in every functional. Its own record lists a doubt.", "r²SCAN+rVV10": 107.0, "PBEsol": 111.0, "LDA": 162.0}], "agreement": {"margin": 3.7, "all methods": {"on_each_member's_sign": {"agree": 2, "disagree": 0}, "on_each_pair's_order": {"agree": 1, "disagree": 0}}, "PBEsol against r²SCAN+rVV10": {"on_each_member's_sign": {"agree": 2, "disagree": 0}, "on_each_pair's_order": {"agree": 1, "disagree": 0}, "mean_difference": 4.5, "mean_absolute_difference_as_percent_of_the_mean_size": 3.9, "mean_absolute_difference_in_changes_between_members_as_percent_of_their_mean_size": 6.2}, "LDA against r²SCAN+rVV10": {"on_each_member's_sign": {"agree": 2, "disagree": 0}, "on_each_pair's_order": {"agree": 1, "disagree": 0}, "mean_difference": 51.5, "mean_absolute_difference_as_percent_of_the_mean_size": 44.8, "mean_absolute_difference_in_changes_between_members_as_percent_of_their_mean_size": 43.8}}}, {"quantity": "the gap, in eV", "methods_and_checks": ["DFT in VASP at 0 K, in small ordered cells, from structures that the learned potential PET-MAD proposed. Each functional has its own relaxations, but for the hybrids and any G₀W₀, which are on the r²SCAN+rVV10 structures. Of the checks against measurements that bear on such cells, HSE06 passed 1 and missed none, as the members' records say. A doped cell is one arrangement in one shape of cell, either of which can decide the sign of a change."], "members": [{"member": "Nb", "note": "As the cell repeats, its added Nb and Ga atoms form endless rows of sites under 4 Å apart. Its own record lists a doubt.", "r²SCAN+rVV10": 2.33, "PBEsol": 1.95, "LDA": 1.85, "HSE06": 3.41, "dielectric-dependent hybrid": 3.47}, {"member": "Ta", "note": "As the cell repeats, its added Ta and Ga atoms form endless rows of sites under 4 Å apart. Its own record lists a doubt.", "r²SCAN+rVV10": 2.44, "PBEsol": 2.06, "LDA": 1.96, "HSE06": 3.55, "dielectric-dependent hybrid": 3.61}], "agreement": {"margin": 0.02, "all methods": {"on_each_member's_sign": {"agree": 2, "disagree": 0}, "on_each_pair's_order": {"agree": 1, "disagree": 0}}, "PBEsol against r²SCAN+rVV10": {"on_each_member's_sign": {"agree": 2, "disagree": 0}, "on_each_pair's_order": {"agree": 1, "disagree": 0}, "mean_difference": -0.38, "mean_absolute_difference_as_percent_of_the_mean_size": 15.9, "mean_absolute_difference_in_changes_between_members_as_percent_of_their_mean_size": 0.0}, "LDA against r²SCAN+rVV10": {"on_each_member's_sign": {"agree": 2, "disagree": 0}, "on_each_pair's_order": {"agree": 1, "disagree": 0}, "mean_difference": -0.48, "mean_absolute_difference_as_percent_of_the_mean_size": 20.1, "mean_absolute_difference_in_changes_between_members_as_percent_of_their_mean_size": 0.0}, "HSE06 against r²SCAN+rVV10": {"on_each_member's_sign": {"agree": 2, "disagree": 0}, "on_each_pair's_order": {"agree": 1, "disagree": 0}, "mean_difference": 1.09, "mean_absolute_difference_as_percent_of_the_mean_size": 45.9, "mean_absolute_difference_in_changes_between_members_as_percent_of_their_mean_size": 27.3}, "dielectric-dependent hybrid against r²SCAN+rVV10": {"on_each_member's_sign": {"agree": 2, "disagree": 0}, "on_each_pair's_order": {"agree": 1, "disagree": 0}, "mean_difference": 1.16, "mean_absolute_difference_as_percent_of_the_mean_size": 48.4, "mean_absolute_difference_in_changes_between_members_as_percent_of_their_mean_size": 27.3}}}]}